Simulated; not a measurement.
{"formula": "Na2UF6", "space_group": "P-3", "property": "lattice thermal conductivity", "of": {"temperature_K": 600}, "method": {"name": "the phonons' Boltzmann equation with three-phonon, four-phonon and isotope scattering but none by spins, and wave-like tunnelling between branches, on forces from r²SCAN+U", "program": "The DFT code, phono3py 4.13 and FourPhonon 1.3, with our own scripts for the force constants", "known_error": "In our tests near 300 K, some in PBEsol, crystals that were too anharmonic for this method or had imaginary modes came out at 0.3 to 4 times the measured value."}, "notes": ["The forces are those of the antiferromagnetic state that was calculated, at 0 K. Heat that the spins carry is left out, and so is their scattering of phonons. That scattering would lower the lattice's part, above all where the spins are disordered. In our test at 300 K, MnF₂, MnO and MnTe, and NiO and Fe₂O₃ with a U, came out at 0.7 to 1.4 times their measured conductivities, but Cr₂O₃ at 3.4 times.", "An element's sites are numbered in the order in which the structure lists them.", "Wavevectors q are in the reciprocal axes of the conventional cell.", "The vibrations are calculated without spin–orbit coupling, which can shift them with such heavy atoms.", "The remaining notes are on the crystal's structure and ground state.", "The ground state's moments on uranium are the spins alone, without the orbital moments that spin–orbit coupling brings. The real moments on uranium, and their order, may be quite different, or they may vanish.", "In our tests on UO₂, CeO₂ and CeF₃, the gap in r²SCAN+U was about 1 to 3 eV too narrow (against the measured gaps in Chen and Kaltsoyannis, J. Phys. Chem. C 126, 11426, 2022; Lukens et al., Chemical Science, 2023; and Itoh et al., Journal of Luminescence, 2009).", "With spin–orbit coupling a gap in r²SCAN+U is usually too narrow, so it needn't be nearer the real one than the gap without.", "r²SCAN+U can choose the wrong magnetic order, or give one to a crystal that really has none."], "caution": "Some of these results are doubtful; see the notes after them.", "structure": {"cell": {"a": 6.085, "c": 7.165}, "sites": [["Na", "1a", 0, 0, 0], ["Na", "1b", 0, 0, 0.5], ["Na", "2d", "1/3", "2/3", 0.1255], ["U", "2d", "1/3", "2/3", 0.6428], ["F", "6g", 0.0841, 0.3917, 0.393], ["F", "6g", 0.0925, 0.384, 0.8559]], "relaxed_in": "r²SCAN+U (U = 1 eV on uranium)", "starting_structure": "a measured one from the Crystallography Open Database"}, "values": {"conductivity_W_per_m_K": null}, "ground_state": {"method": "r²SCAN+U", "program": "dft", "energy_above_hull_meV_per_atom": 0, "magnetic_order": "antiferromagnetic", "kind_of_order_is_decided_in_this_method": false}, "notes_on_the_results": {"notes": ["The conductivity isn't settled, since at 600 K the calculated widths of its phonons are on average 23.9% of their frequencies, counting none as over 100%, and we trust this perturbation theory only up to 8%. Without four-phonon scattering, whose calculated rates are unsure once they are so high, the mean width would be 12.6%. The fitted force constants give no imaginary phonon.", "The solution itself came to 0.76 W/(m K), as a mean over directions. That and the figures below may be far off, and count as no values. In our tests, crystals that were too anharmonic mostly came out at 0.4 to 0.9 times their measured conductivities, but CuI at 4 times. The force constants were fitted to the forces in 78 randomly displaced supercells, with Born charges found by perturbation theory with PBEsol+U, on the crystal as relaxed in that, with a U of 4 eV on uranium.", "By direction, the solution came to 0.78 W/(m K) in the plane of a and b, and 0.70 along c.", "The heat capacity is 3.15 MJ/(m³ K). In displacements as large as classical thermal motion's, the cubic forces are 26% of the harmonic ones. The strongest bonds set that figure, which says little of a loosely held atom. Over all the modes, most of which carry little heat, the phonons' widths are on average 23.9% of their frequencies, and would be 12.6% without four-phonon scattering. Four-phonon collisions make 26% of the scattering of those that carry the heat.", "Half of the heat is carried by phonons below 44 cm⁻¹, and nine tenths below 231, in a spectrum that reaches 511. Half is carried by free paths of over 2.4 nm, in modes that hold 0.50% of the heat capacity. Half is carried by phonons that are faster than 2.0 km/s, and half by those that live longer than 1.1 ps. These medians follow whichever modes still carry the heat, so more scattering can raise them.", "By frequency, in steps of 50 cm⁻¹ from zero, the shares of the heat are 60, 20, 5, 2, 3, 2 and 2%, with 5% above 350. By branch, counted from the lowest at each wavevector, the first 6 carry 25, 26, 23, 6, 2 and 2%, and the other 48 together 17%.", "These are the 8 modes with the largest shares of the heat on this mesh of 343 wavevectors, each with its number of equivalent wavevectors, its frequency, speed and lifetime, and their joint share: branch 1 at q = (1/7, 0, 0), ×6, 21 cm⁻¹, 2.2 km/s, 4.8 ps, 6.5%; branch 3 at q = (1/7, 0, 0), ×6, 38 cm⁻¹, 3.9 km/s, 1.5 ps, 6.4%; branch 2 at q = (1/7, 0, 0), ×6, 23 cm⁻¹, 2.5 km/s, 2.7 ps, 4.7%; branch 3 at q = (0, 0, 1/7), ×2, 26 cm⁻¹, 3.9 km/s, 4.3 ps, 4.3%; branch 1 at q = (1/7, 0, 1/7), ×6, 25 cm⁻¹, 2.1 km/s, 3.7 ps, 3.6%; branch 3 at q = (0, 1/7, 1/7), ×6, 45 cm⁻¹, 3.5 km/s, 1.2 ps, 3.1%; branch 1 at q = (0, 1/7, 1/7), ×6, 25 cm⁻¹, 2.1 km/s, 3.0 ps, 3.0%; branch 1 at q = (0, 0, 1/7), ×2, 16 cm⁻¹, 2.4 km/s, 7.1 ps, 2.7%. The modes nearest Γ also stand for the longer waves that the mesh misses, so their shares, and those of the lowest frequencies, depend on the mesh. The four-phonon rates are sampled at random, so the lifetime and share of a mode that is scattered mostly that way can be far off.", "It would be 13% higher without four-phonon scattering, the same with one isotope of each element, and the same by relaxation times, which treat every collision as resisting the flow. Tunnelling between modes gives 70% of it, or 0.53 W/(m K), which is left out of the shares of the heat above. Our own correction for the longest sound waves, which phono3py's mesh samples poorly, gives 5% of the conductivity. In grains of 100 nm, whose walls scatter every phonon, it is 0.75 W/(m K), or 99% as much. That includes 0.53 W/(m K) of tunnelling, which was calculated again with the walls' scattering added to the modes' widths. Of the heat in those grains, tunnelling aside, half is carried below 45 cm⁻¹ and nine tenths below 239, and the lowest three branches carry 72%. With tunnelling, the conductivity within such a grain is 0.77 W/(m K) along a, 0.77 along b and 0.69 along c. Tunnelling isn't calculated again for the mean values without four-phonon scattering and with one isotope of each element, but is held at 0.53 W/(m K).", "By the fitted force constants, the lowest optical mode at Γ is 46 cm⁻¹, moving the atoms mostly along c, with 77% of its kinetic energy on Na (64% on Na2 and 12% on Na1) and 20% on F (13% on F2); and the lowest mode of the waves that double the cell, at M, is 33 cm⁻¹, moving the atoms mostly along c, with 73% of its kinetic energy on Na (62% on Na2) and 22% on F (14% on F1). Under 40 cm⁻¹ the fit can be off by tens of cm⁻¹, and can hide a weak instability. A mode can be low because its atoms are heavy, so these shares needn't show which atom is held most loosely.", "At 600 K its phonons are strongly damped. Heat then also shifts their frequencies, which is left out, and can change the value by a third or more.", "A separate calculation of its harmonic spectrum, by frozen waves, found no imaginary mode at its own wavevectors.", "The remaining notes are on the crystal's structure and ground state.", "The crystal's relaxation began in space group P3 with 18 atoms in the primitive cell, and ended within 0.03 Å of the higher symmetry of space group P-3.", "The magnetic order is undecided, since the lowest states are too close to rank with confidence.", "The gap depends on the order: in r²SCAN+U and on the same k-points, another state, with a net moment of 2.0 μB per formula unit, has a gap that is 0.14 eV narrower."]}, "run_times": {"this_property": ["Drawing of randomly displaced supercells: 2 s on 4 vCPUs (AMD EPYC).", "r²SCAN+U single point, 82 runs (spin-polarised): from 52 s (54 atoms, 4 k-points) to 6.6 min (90 atoms, 2×2×2 k-mesh) on 16 vCPUs, summing to 3.2 h.", "PBEsol+U single point, 4 runs (18 atoms, spin-polarised): from 11 s (3×3×3 k-mesh, light settings) to 33 s (4×4×4 k-mesh) on 4 vCPUs (AMD EPYC), summing to 79 s.", "PBEsol+U single point (18 atoms, 180 k-points, spin-polarised): 25 s on 16 vCPUs (AMD EPYC).", "PBEsol+U search for the lowest filling of the orbitals, 2 runs (18 atoms, 12 k-points, spin-polarised, light settings): 10 to 27 s each on 4 vCPUs (AMD EPYC).", "PBEsol+U relaxation (18 atoms, 4×4×4 k-mesh, spin-polarised, 5 steps): 30 s on 16 vCPUs (AMD EPYC).", "PBEsol+U single point with band energies, 2 runs (18 atoms, 180 k-points, spin-polarised): 25 s (bands at 43 k-points) and 31 s (bands at 76 k-points) on 16 vCPUs (AMD EPYC).", "PBEsol+U DFPT permittivity and Born charges with their ground state (18 atoms, 4×4×4 k-mesh, spin-polarised): 2.9 min on 16 vCPUs (AMD EPYC).", "phono3py and FourPhonon, phonon Boltzmann transport with three-phonon scattering and randomly sampled four-phonon processes, after a fit of force constants to given forces (18 atoms, 343 three-phonon q-points): 4.1 min on 16 vCPUs (Intel Xeon).", "Together these used 54 vCPU-hours."]}}